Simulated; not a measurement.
{"formula": "Sc2AgAl3", "space_group": "Fmmm", "property": "Bader charges", "method": {"name": "r²SCAN, with Bader's analysis of the density", "program": "our DFT code", "known_error": "In our tests on over 100 crystals, our DFT code's and VASP's mean charges of an element differed by 0.01 e in the median, and by about 0.3 e at most, in perchlorates, where our DFT code's match a calculation with all the electrons."}, "notes": ["Sites are numbered by element in the order of the structure's list, and are given only where an element's atoms differ by 0.05 e or more.", "A Bader charge is not an oxidation state: in a salt it's usually smaller, and in an alloy it also counts how the atoms share the space.", "Our own script averages the atoms' charges, and gives any maximum of the density on a bond between two like atoms of a non-metal or metalloid to those atoms.", "Electrons between the atoms, as in an electride, count as an atom's unless the density has a maximum there."], "caution": "The crystal's structure or ground state is in some doubt; see the notes after the results.", "structure": {"cell": {"a": 6.386, "b": 8.957, "c": 15.566}, "sites": [["Sc", "8f", 0.25, 0.25, 0.25], ["Sc", "8g", 0.2484, 0, 0], ["Ag", "8i", 0, 0, 0.3327], ["Al", "8i", 0, 0, 0.1666], ["Al", "16m", 0, 0.248, 0.4166]], "relaxed_in": "r²SCAN", "starting_structure": "a calculated one from the Alexandria database"}, "values": {"mean_charges_e": {"Sc": 1.42, "Ag": -1.9, "Al": -0.31}, "charges_of_unlike_sites_e": {"Al1": -0.27, "Al2": -0.33}, "mean_basin_volumes_Å3": {"Sc": 12.2, "Ag": 27.6, "Al": 19.8}}, "ground_state": {"method": "r²SCAN", "program": "our DFT code", "energy_above_hull_meV_per_atom": 28, "magnetic_order": "ferromagnetic", "kind_of_order_is_decided_in_this_method": false}, "notes_on_the_results": {"notes": ["The remaining notes are on the crystal's structure and ground state.", "The crystal lies 28 meV per atom above another structure of this formula, one from our own calculations in space group P6_3/mmc.", "The magnetic order is undecided, since the lowest states are too close to rank with confidence. DFT often gives a metal weak moments that the real one lacks, so this one's may not be real."]}, "run_times": {"this_property": ["Our DFT code, r²SCAN single point with Bader charges (12 atoms, 384 k-points, spin-polarised): 19 s on 16 vCPUs (AMD EPYC)."]}}